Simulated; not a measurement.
{"formula": "SrLaAgTe3", "space_group": "Cmcm", "property": "lattice thermal conductivity", "of": {"temperature_K": 300}, "method": {"name": "harmonic phonons by finite displacements in r²SCAN+rVV10", "program": "Our DFT code for the forces and phonopy 4.13 for the interpolation, with our own scripts for the force constants and sums", "known_error": "In our tests of r²SCAN, 11 of 136 crystals with a measured structure had an imaginary mode, and in 7 crystals whose lowest mode was at 20i to 73i cm⁻¹, VASP's lay within 9 cm⁻¹ of it."}, "notes": ["Wavevectors q are in the reciprocal axes of the conventional cell. After ≡ comes the shortest equivalent one.", "The values leave out spin–orbit coupling.", "The remaining notes are on the crystal's structure and ground state.", "r²SCAN+rVV10 puts Cu's and Ag's filled d levels too high, so such a compound's gap is typically 0.6 to 1.1 eV too narrow, and can close.", "With spin–orbit coupling a gap in r²SCAN+rVV10 is usually too narrow, so it needn't be nearer the real one than the gap without."], "caution": "Some of these results are doubtful; see the notes after them.", "structure": {"cell": {"a": 4.508, "b": 14.776, "c": 11.766}, "sites": [["Ag", "4c", 0, 0.4744, 0.25], ["Sr", "4c", 0, 0.7579, 0.25], ["La", "4a", 0, 0, 0], ["Te", "4c", 0, 0.0909, 0.25], ["Te", "8f", 0, 0.3536, 0.0668]], "relaxed_in": "r²SCAN+rVV10", "starting_structure": "a calculated one from the Alexandria database"}, "values": {"conductivity_W_per_m_K": null}, "ground_state": {"method": "r²SCAN+rVV10", "program": "our DFT code", "energy_above_hull_meV_per_atom": 15, "magnetic_order": "none"}, "notes_on_the_results": {"notes": ["No conductivity was calculated, since the Boltzmann equation needs every phonon to be real.", "There are imaginary modes at 1 of the 6 wavevectors that were calculated. The lowest calculated mode is 15i cm⁻¹ at the zone-boundary point q = (1, 0, 0) ≡ (0, 1, 0). It has 49% of its kinetic energy on Te, 25% on Sr and 20% on La, and moves the atoms mostly along c. Sr moves furthest. So the crystal would probably distort at 0 K, unless zero-point motion prevents it. Heat can make such a structure stable, which harmonic phonons can't show."]}, "run_times": {"this_property": ["Our DFT code, r²SCAN+rVV10 single point (12 atoms, 96 k-points): 44 s on 4 vCPUs (AMD EPYC).", "Our DFT code, r²SCAN+rVV10 single point, 56 runs: from 12 s (12 atoms, 96 k-points) to 94 s (24 atoms, 48 k-points) on 16 vCPUs, summing to 41 min.", "Our DFT code, r²SCAN DFPT permittivity and Born charges with their ground state (12 atoms, 48 k-points, further k-points of its own for the field's response): 70 s on 16 vCPUs (AMD EPYC).", "phonopy, phonon spectrum and thermal properties from given force constants (12 atoms): 3 s on 4 vCPUs (AMD EPYC).", "phonopy, phonon density of states from given force constants (12 atoms): 2 s on 4 vCPUs (AMD EPYC).", "Together these used 11 vCPU-hours."]}}